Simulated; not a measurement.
{"formula": "NaAuF6", "space_group": "R-3", "property": "refractive index and optical absorption", "method": {"name": "r²SCAN by independent particles, moved to HSE06's gap, without excitons, local fields, phonons or spin–orbit coupling", "program": "dft", "known_error": "In our tests on 54 crystals with direct gaps over 1.2 eV, it missed the refractive index measured below the gap by 3% on average, while Abbe numbers were about a quarter too high, and absorption near the edge was often only half the measured."}, "notes": ["If p, d or f levels of Au form a band edge, spin–orbit coupling mixes them, which can brighten a weak or forbidden transition, though not one that parity forbids.", "If this gap lies between the filled and the empty d levels of Au, excitations within that shell can absorb light far below it.", "The onsets share the error of HSE06's gap. In our one test on a compound with trivalent Cu, Ag or Au, the mixed-valent AgO, HSE06's gap was a few tenths of an eV narrower than the measured one, though it often overstates other metals' gaps between d levels.", "Coordinates of k are in the reciprocal axes of the conventional cell.", "The remaining notes are on the crystal's structure and ground state.", "In our tests on compounds of Rh, Ir, Pd, Pt or Au with oxygen or a halogen, the gap in r²SCAN was typically 30 to 50% narrower than HSE06's, which may itself be too wide."], "values": {"refractive_index_at_long_wavelengths": 1.67, "electronic_permittivity": 2.8, "refractive_index_at_589_nm": 1.71, "refractive_index_at_589_nm_by_polarisation": {"across c": 1.7, "along c": 1.72}, "birefringence_at_long_wavelengths": 0.012, "birefringence_at_589_nm": 0.013, "abbe_number": 27, "onset_of_direct_absorption_at_1_per_μm_eV": 4.59, "onset_above_band_gap_eV": 0.05, "onset_of_direct_absorption_at_10_per_μm_eV": 4.77, "direct_absorption_at_589_nm_per_μm": 0, "efficiency_of_an_ideal_solar_cell_0.5_μm_thick_by_direct_absorption_percent": 0.0}, "structure": {"cell": {"a": 5.159, "c": 14.839}, "sites": [["Na", "3a", 0, 0, 0], ["Au", "3b", 0, 0, 0.5], ["F", "18f", 0.0113, 0.3055, 0.4248]], "relaxed_in": "r²SCAN", "starting_structure": "a calculated one from the Alexandria database"}, "ground_state": {"method": "r²SCAN", "program": "dft", "energy_above_hull_meV_per_atom": 0, "magnetic_order": "none"}, "notes_on_the_results": {"notes": ["Every transition is moved up by 1.65 eV, which makes the least direct gap 4.54 eV, as in HSE06. That is also its band gap.", "The transition across r²SCAN's least direct gap, at the zone-boundary point k = (0, 0.5, 1), is forbidden or nearly so: its Kane energy 2|p|²/m is under 0.01 eV. The first transition at that point whose mean Kane energy is 1 eV or more lies 2.83 eV higher.", "The polarisations' onsets lie close together: their spread, from where one reaches 1 per μm to where all do, is 0.05 eV.", "Up to 12 eV, the mean ε₂, smoothed by 0.1 eV, has peaks of 0.91 at 4.9 eV, 5.1 at 6.3 eV and 22 at 7.6 eV.", "In hindsight, the test on AgO probably shows no error of HSE06's."]}, "run_times": {"this_property": ["HSE06 single point with band energies (8 atoms, 98 k-points, bands at 2 k-points): 10 s on 16 vCPUs (Intel Xeon).", "r²SCAN single point with independent-particle optics (8 atoms, 196 k-points, 60 bands, k·p interpolation between the k-points): 23 s on 4 vCPUs (Intel Xeon).", "r²SCAN single point with independent-particle optics (8 atoms, 196 k-points, 1 k-point for the optics, 14 empty bands): 9 s on 4 vCPUs (Intel Xeon).", "Together these used 4.8 vCPU-minutes."]}}